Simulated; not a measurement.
{"formula": "KMgPuBr6", "space_group": "P-31c", "property": "refractive index and optical absorption", "method": {"name": "r²SCAN+rVV10 by independent particles, moved to HSE06's gap, without excitons, local fields, phonons or spin–orbit coupling", "program": "dft", "known_error": "We have no test on magnets, and in our tests on 54 other crystals with direct gaps over 1.2 eV, it missed the refractive index measured below the gap by 3% on average."}, "notes": ["Spin–orbit coupling, which is left out, splits a partly filled f shell, and may change the gap and this spectrum markedly.", "The onsets share the error of HSE06's gap. We have no test on such magnets, and in our tests on four magnetic dioxides of actinides HSE06 missed the measured gap by 0.3 eV on average.", "The remaining notes are on the crystal's structure and ground state.", "A partly filled 5f shell has several states in r²SCAN, and a calculation can end in one that is up to 0.1 eV per atom above the lowest, with another gap and another ranking of the magnetic orders.", "r²SCAN puts the filled 5f levels of plutonium too high and the empty ones too low, so the real gap may be much wider than r²SCAN's, as it was by 1.5 to 2 eV in our tests of three dioxides.", "With spin–orbit coupling a gap in r²SCAN+rVV10 is usually too narrow, so it needn't be nearer the real one than the gap without.", "r²SCAN+rVV10 can choose the wrong magnetic order, or give one to a crystal that really has none."], "caution": "Some of these results are doubtful; see the notes after them.", "structure": {"cell": {"a": 7.203, "c": 13.642}, "sites": [["K", "2b", 0, 0, 0], ["Mg", "2c", "1/3", "2/3", 0.25], ["Pu", "2d", "2/3", "1/3", 0.25], ["Br", "12i", 0.0208, 0.3775, 0.1348]], "relaxed_in": "r²SCAN+rVV10", "starting_structure": "a calculated one from the Alexandria database"}, "values": {"refractive_index_at_long_wavelengths": 1.7, "electronic_permittivity": 2.89, "refractive_index_at_589_nm": 1.72, "refractive_index_at_589_nm_by_polarisation": {"across c": 1.73, "along c": 1.7}, "birefringence_at_long_wavelengths": 0.033, "birefringence_at_589_nm": 0.036, "abbe_number": 43, "onset_of_direct_absorption_at_1_per_μm_eV": 5.32, "onset_above_band_gap_eV": 1.92, "onset_of_direct_absorption_at_10_per_μm_eV": 5.92, "direct_absorption_at_589_nm_per_μm": 0, "efficiency_of_an_ideal_solar_cell_0.5_μm_thick_by_direct_absorption_percent": 0.2}, "ground_state": {"method": "r²SCAN+rVV10", "program": "dft", "energy_above_hull_meV_per_atom": 45, "magnetic_order": "ferromagnetic", "kind_of_order_is_decided_in_this_method": false}, "notes_on_the_results": {"notes": ["Every transition is moved up by 2.38 eV, which makes the least direct gap 3.46 eV, as in HSE06. The band gap in HSE06 is 3.41 eV, and without phonons nothing is absorbed between the two.", "The transition across r²SCAN+rVV10's least direct gap, at M, is forbidden or nearly so: its Kane energy 2|p|²/m is under 0.01 eV. No transition at that point up to 3.0 eV higher has a mean Kane energy of 1 eV.", "Direct absorption that is under 1 per μm, but can still matter in a thick piece, begins at the least direct gap of 3.46 eV.", "Some polarisation reaches 1 per μm at 3.76 eV, but from 3.83 to 5.30 eV none does, and only at 5.37 eV do they all. By axis, it is first reached at 5.32 eV across c and 5.34 eV along c. In between, the strongest absorption falls back to 0.00 per μm, at 4.61 eV.", "Up to 10 eV, the mean ε₂, smoothed by 0.1 eV, has a peak of 0.99 at 6.3 eV.", "The shift exceeds the gap that it corrects, so the strength of the absorption near the edge is uncertain. Where that absorption is strong, the index is uncertain too, even at long wavelengths. In a magnet one shift for all transitions is crude, and those within an ion's own shell, which colour many such crystals, are missing. Its magnetic order, with its orbitals, has less symmetry than the given structure, and so adds to any difference between polarisations. Domains, or warmth, would average that part out. With Pu, spin–orbit coupling could lower the edge by anything from almost nothing to about 1.2 eV, and no value from this spectrum is corrected for that. If p, d or f levels of Pu form a band edge, spin–orbit coupling mixes them, which can brighten a weak or forbidden transition, though not one that parity forbids, and can shrink the spread between polarisations. r²SCAN+rVV10 misplaces the f levels of Pu, so the transitions from or to them are unreliable.", "The order of its spins splits polarisations that the given structure makes alike, so the spread of the onsets is unsure, and the birefringence may owe something to that order.", "A weaker band lies below the main absorption, and the onset at 1 per μm may be either's.", "The remaining notes are on the crystal's structure and ground state.", "The ground state's moments on plutonium are the spins alone, without the orbital moments that spin–orbit coupling brings. The real moments on plutonium, and their order, may be quite different, or they may vanish.", "The magnetic order is undecided, since the lowest states are too close to rank with confidence.", "A distortion to a lower symmetry strains the crystal by up to 0.2% and shifts atoms by up to 0.02 Å, which is averaged out in the structure that is given."]}, "run_times": {"this_property": ["HSE06 single point with band energies, 2 runs (18 atoms, 18 k-points, bands at 4 k-points, spin-polarised): 5.3 to 46 min each on 32 vCPUs (Intel Xeon).", "PBEsol+U single point, 2 runs (18 atoms, 4 k-points, spin-polarised): 20 to 56 s each on 4 vCPUs (Intel Xeon).", "PBEsol+U search for the lowest filling of the orbitals (18 atoms, 4 k-points, spin-polarised, light settings): 4.7 min on 4 vCPUs (Intel Xeon).", "r²SCAN+rVV10 single point with independent-particle optics, 2 runs (18 atoms, 60 k-points, spin-polarised): 2.4 min (1 k-point for the optics, 54 empty bands) and 13 min (129 empty bands, k·p interpolation between the k-points) on 16 vCPUs (Intel Xeon).", "Together these used 32 vCPU-hours."]}}